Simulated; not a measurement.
{"material": "amorphous SiO₂/largely crystalline HfO₂ with an oxide layer of 75% Y and 25% Ti", "family": "dipole layers between amorphous silica and largely crystalline hafnia", "design": {"dopant": "Ti", "codopant": "Y", "share": 75}, "added_cations_1e14_per_cm2": {"Ti": 1.81, "Y": 5.44}, "method": "Learned potentials made this structure. NEP89 quenched the two films, and PET-MAD relaxed them, and then, with every mass set to 25 u, melted the middle of the stack at 5000 K, held it at 3200 K for 4.5 ps, cooled it to 1400 K in 9 ps and then to 100 K, and relaxed it. r²SCAN at 500 eV (PAW, Γ point, dipole correction) then relaxed it for up to 12 steps, towards 0.12 eV/Å. Atoms tagged 0 stayed where the potentials put them, and those tagged 2 moved as one body. The undoped stacks' and crystalline oxides' values were calculated beforehand in the DFT code, with the same PAW files. A threshold shift is the vacuum step of a blank, which is the same stack with a layer of HfO₂, less this stack's.", "check_against_measurements": "This method missed its check: for six elements, differences between mean shifts were 0.32 V off, where 0.25 was allowed and predicting no change gives 0.44. That supports a large change's direction, and not its size. The other quantities are unchecked. Measured with Ti alone, in other stacks: about +0.25 V for 1 nm of its oxide (Maeng et al., Applied Physics Letters 96, 082905, 2010). Measured with Y alone, in other stacks: −0.14 V for 0.1 nm of its oxide, and −0.22 V for 0.7 nm (Zheng et al., IEEE Transactions on Electron Devices, 2022).", "limits": "There is no silicon channel, gate metal or fixed charge, and the layer was put at the interface by hand. The potentials have no explicit long-range electrostatics. PET-MAD's energies favour large dipoles more than r²SCAN's do, so it probably exaggerates differences between layers. The slab's free faces can set its gap. The melt's height is fixed by an assumed volume for each oxide, which the added thickness mostly repeats.", "note": "This is one small glass. Its step scatters from glass to glass by 0.6 to 1.2 V, depending on the layer, so only the mean of many is a prediction. A state's shares are as the DFT code divides it among the atoms, and another division would give other shares.", "zero_of_the_shifts": "The blank only adds HfO₂ to HfO₂, which should shift nothing, yet its vacuum step lies 0.26 ± 0.05 V from that of the stack with no layer, for an unknown cause. So the zero of these shifts is unsure by about that much, and those from the blank were mostly more negative than the measured ones. This layer's mean shift is negative from the blank and positive from the stack with no layer, so the calculation doesn't show which way it moves a threshold.", "threshold_shift_of_all_cells_V": {"mean": -0.217, "standard_error": 0.07, "cells": 128, "mean_from_the_stack_with_no_layer": 0.047}, "r2SCAN": {"vacuum_step_hafnia_less_silica_eV": -2.472, "slab_gap_eV": 3.489, "highest_filled_state_shares": {"O": 0.96, "Si": 0.03, "Hf": 0.0, "Y": 0.01, "Ti": 0.0}, "lowest_empty_state_shares": {"O": 0.23, "Si": 0.0, "Hf": 0.04, "Y": 0.03, "Ti": 0.7}, "threshold_shift_V": 1.327, "largest_force_left_eV_per_angstrom": 0.107, "dopants": {"Ti": {"effective_coordination_number": 4.19, "oxygen_bond_angstrom": 1.856, "share_of_its_oxygens_on_Si": 0.33, "share_of_its_oxygens_on_Hf": 0.33}, "Y": {"effective_coordination_number": 5.35, "oxygen_bond_angstrom": 2.257, "share_of_its_oxygens_on_Si": 0.43, "share_of_its_oxygens_on_Hf": 0.54}}, "Si_O_Si_bridges": 41, "oxygens_on_one_Si": 14, "O_O_bonds": 0}, "structure_from_the_learned_potentials": {"cell_angstrom": [10.5, 10.5, 29.0], "elements": "O O O O O O O O O Si O O Si Si O Si Si Si O O O O O O O Si O O O O O Si O O O O O O O O O O Si Si Si O Si O O O Si O O O Si Si O O Si Si Si O Si O Si Si O O Si O Si Si O Hf O O Hf Hf Hf O O Hf Hf O O O O Hf O O O O Hf Hf Hf Hf Hf O O O O Hf Hf O O O Hf O Hf O O O Hf Hf O O Hf O O Hf O Hf O O O Hf Hf O O O O O O Hf O O O O O O O O O O O O O Y O O Y Y Y O Y O Ti O Y O O O O Ti O", "tags": "011011101101010001010010001001110010000111001101111111010001000001001111211122121221111211221111112221122222122211212222221212211111221222121111111111111111111111111", "positions_angstrom": [[2.528, 2.356, 7.696], [2.678, 7.919, 10.875], [9.577, 0.534, 10.298], [9.384, 2.866, 5.424], [2.577, 0.551, 11.701], [3.396, 0.392, 16.256], [2.908, 8.96, 13.279], [5.701, 1.542, 8.082], [4.326, 1.922, 10.286], [2.414, 8.604, 9.422], [9.777, 0.232, 5.693], [2.882, 3.165, 12.11], [1.121, 2.605, 8.47], [1.855, 10.15, 12.802], [4.651, 5.591, 5.154], [5.046, 5.304, 8.308], [5.757, 1.38, 6.469], [10.111, 9.637, 9.614], [10.267, 6.33, 7.509], [8.581, 0.89, 12.643], [6.161, 8.542, 7.811], [0.676, 4.146, 8.314], [6.575, 8.782, 13.107], [8.3, 8.687, 6.142], [2.06, 7.514, 8.294], [2.782, 2.344, 6.078], [4.506, 7.049, 12.953], [6.246, 7.569, 5.368], [6.214, 5.723, 7.276], [9.791, 8.143, 10.178], [1.245, 9.716, 9.524], [2.852, 2.024, 10.997], [2.756, 3.814, 5.39], [6.211, 10.37, 5.994], [7.062, 1.875, 10.385], [10.495, 1.789, 7.629], [9.468, 9.701, 8.148], [2.093, 6.323, 5.985], [4.251, 1.66, 5.856], [3.816, 9.182, 8.844], [1.567, 2.252, 9.986], [5.469, 8.533, 10.599], [6.706, 8.83, 6.314], [8.045, 3.649, 6.01], [3.09, 7.484, 12.379], [3.522, 5.674, 15.862], [3.29, 5.213, 5.972], [7.592, 7.167, 11.146], [0.326, 3.523, 14.042], [4.764, 6.653, 9.128], [5.092, 5.594, 16.356], [5.57, 3.98, 9.179], [7.517, 9.8, 10.88], [9.858, 6.19, 12.008], [1.117, 7.121, 7.023], [8.126, 0.762, 11.045], [1.428, 1.684, 5.429], [7.371, 4.934, 5.182], [9.78, 4.975, 8.275], [2.398, 6.746, 16.495], [6.162, 5.963, 5.671], [6.855, 2.518, 6.033], [9.676, 9.382, 6.577], [8.59, 4.231, 7.45], [10.389, 1.69, 5.997], [5.136, 8.246, 9.051], [3.717, 4.89, 7.502], [0.492, 8.458, 6.332], [6.784, 8.521, 11.534], [9.12, 5.532, 9.635], [5.686, 2.353, 9.502], [9.113, 6.745, 10.734], [3.466, 9.173, 23.846], [4.559, 2.112, 16.312], [7.036, 9.555, 16.301], [3.019, 2.906, 15.329], [1.717, 2.772, 23.416], [1.718, 8.021, 23.414], [0.149, 4.578, 18.376], [6.969, 6.732, 23.782], [1.798, 6.058, 17.923], [3.466, 5.357, 22.316], [5.218, 8.02, 23.414], [10.353, 8.245, 20.087], [9.141, 3.284, 18.812], [3.43, 0.418, 20.205], [7.02, 5.597, 20.144], [10.471, 0.107, 22.315], [3.633, 8.104, 19.42], [5.534, 4.04, 16.302], [10.465, 3.923, 23.84], [5.216, 9.487, 22.026], [1.877, 1.622, 19.666], [5.238, 1.389, 19.564], [5.118, 6.741, 19.744], [10.365, 9.646, 18.671], [7.591, 1.24, 16.014], [3.425, 8.068, 16.558], [10.468, 6.733, 23.782], [3.469, 1.483, 23.788], [1.718, 4.236, 22.024], [7.069, 9.644, 18.311], [3.219, 9.64, 17.826], [8.72, 9.491, 22.022], [1.72, 1.51, 21.834], [8.721, 6.762, 21.828], [8.717, 2.77, 23.409], [10.468, 9.174, 23.84], [8.484, 1.736, 19.792], [6.965, 3.921, 23.835], [5.214, 1.508, 21.828], [6.969, 1.481, 23.779], [8.662, 6.934, 19.643], [1.832, 7.108, 19.729], [5.217, 6.759, 21.831], [8.769, 5.771, 17.947], [5.216, 2.771, 23.409], [8.717, 4.24, 22.021], [8.723, 1.511, 21.826], [10.467, 5.356, 22.314], [1.72, 6.758, 21.831], [6.968, 0.105, 22.313], [10.48, 0.627, 20.15], [3.468, 3.924, 23.842], [0.35, 3.758, 16.565], [6.966, 5.356, 22.314], [3.468, 0.106, 22.32], [10.488, 5.724, 20.097], [8.857, 8.398, 17.987], [6.806, 8.003, 19.424], [3.407, 5.706, 20.237], [1.482, 8.585, 18.217], [1.72, 9.485, 22.022], [8.719, 8.023, 23.41], [7.016, 0.236, 20.148], [3.467, 6.732, 23.786], [10.468, 1.482, 23.786], [5.215, 4.238, 22.02], [5.111, 10.107, 18.413], [6.968, 9.172, 23.839], [6.74, 2.797, 19.886], [1.4, 3.424, 19.31], [6.42, 1.708, 17.64], [5.919, 1.383, 15.044], [6.033, 6.725, 15.625], [0.441, 9.364, 12.523], [8.731, 0.469, 18.151], [7.119, 4.14, 18.125], [1.395, 0.58, 17.971], [2.035, 6.377, 12.887], [8.189, 7.516, 15.98], [1.294, 1.702, 15.845], [0.109, 7.246, 13.611], [9.196, 5.869, 14.939], [2.357, 4.325, 13.726], [8.182, 3.206, 15.99], [9.746, 10.438, 13.759], [9.256, 8.834, 14.508], [5.028, 8.473, 14.47], [1.188, 6.904, 15.511], [1.228, 0.538, 14.023], [9.547, 0.897, 15.337], [5.358, 5.847, 17.961], [9.614, 4.125, 15.209], [3.829, 2.214, 18.4]]}, "structure_after_r2SCAN": {"cell_angstrom": [10.5, 10.5, 29.0], "elements": "O O O O O O O O O Si O O Si Si O Si Si Si O O O O O O O Si O O O O O Si O O O O O O O O O O Si Si Si O Si O O O Si O O O Si Si O O Si Si Si O Si O Si Si O O Si O Si Si O Hf O O Hf Hf Hf O O Hf Hf O O O O Hf O O O O Hf Hf Hf Hf Hf O O O O Hf Hf O O O Hf O Hf O O O Hf Hf O O Hf O O Hf O Hf O O O Hf Hf O O O O O O Hf O O O O O O O O O O O O O Y O O Y Y Y O Y O Ti O Y O O O O Ti O", "tags": "011011101101010001010010001001110010000111001101111111010001000001001111211122121221111211221111112221122222122211212222221212211111221222121111111111111111111111111", "positions_angstrom": [[2.528, 2.356, 7.696], [2.676, 8.151, 10.838], [9.569, 0.618, 10.234], [9.384, 2.866, 5.424], [2.61, 0.907, 11.844], [3.148, 1.161, 16.091], [2.77, 9.315, 13.264], [5.701, 1.542, 8.082], [4.318, 1.995, 10.254], [2.406, 8.696, 9.333], [9.777, 0.232, 5.693], [2.865, 3.564, 11.822], [1.121, 2.605, 8.47], [1.74, 10.538, 12.842], [4.651, 5.591, 5.154], [5.046, 5.304, 8.308], [5.757, 1.38, 6.469], [10.12, 9.701, 9.605], [10.267, 6.33, 7.509], [8.489, 1.227, 12.512], [6.161, 8.542, 7.811], [0.676, 4.146, 8.314], [6.569, 8.89, 13.035], [8.3, 8.687, 6.142], [2.06, 7.514, 8.294], [2.782, 2.344, 6.078], [4.33, 7.379, 13.004], [6.246, 7.569, 5.368], [6.214, 5.723, 7.276], [9.841, 8.222, 10.268], [1.246, 9.816, 9.44], [2.863, 2.242, 10.931], [2.756, 3.814, 5.39], [6.211, 10.37, 5.994], [7.051, 1.972, 10.299], [10.495, 1.789, 7.629], [9.468, 9.701, 8.148], [2.093, 6.323, 5.985], [4.251, 1.66, 5.856], [3.813, 9.213, 8.728], [1.526, 2.266, 9.983], [5.441, 8.657, 10.543], [6.706, 8.83, 6.314], [8.045, 3.649, 6.01], [2.952, 7.842, 12.385], [3.234, 6.413, 15.778], [3.29, 5.213, 5.972], [7.553, 7.276, 11.018], [0.137, 3.914, 13.954], [4.766, 6.666, 9.135], [4.78, 6.287, 16.27], [5.577, 4.016, 9.174], [7.532, 9.913, 10.862], [9.718, 6.288, 12.076], [1.117, 7.121, 7.023], [8.115, 0.893, 10.942], [1.428, 1.684, 5.429], [7.371, 4.934, 5.182], [9.78, 4.975, 8.275], [2.125, 7.525, 16.326], [6.162, 5.963, 5.671], [6.855, 2.518, 6.033], [9.676, 9.382, 6.577], [8.59, 4.231, 7.45], [10.389, 1.69, 5.997], [5.111, 8.262, 9.014], [3.717, 4.89, 7.502], [0.492, 8.458, 6.332], [6.767, 8.628, 11.455], [9.162, 5.565, 9.651], [5.675, 2.4, 9.457], [9.086, 6.802, 10.716], [3.148, 10.083, 23.662], [4.333, 2.829, 16.087], [6.738, 10.235, 16.091], [2.799, 3.615, 15.085], [1.399, 3.682, 23.231], [1.4, 8.931, 23.229], [-0.143, 5.409, 18.176], [6.651, 7.642, 23.598], [1.478, 6.875, 17.751], [3.148, 6.267, 22.131], [4.9, 8.93, 23.23], [10.038, 9.123, 19.938], [8.841, 4.136, 18.66], [3.12, 1.28, 20.041], [6.73, 6.461, 19.978], [10.153, 1.018, 22.131], [3.318, 8.941, 19.264], [5.266, 4.75, 16.203], [10.147, 4.833, 23.655], [4.898, 10.398, 21.842], [1.586, 2.478, 19.451], [4.924, 2.197, 19.361], [4.806, 7.594, 19.567], [10.066, 10.481, 18.495], [7.362, 1.945, 15.81], [3.174, 8.819, 16.434], [10.15, 7.643, 23.598], [3.151, 2.393, 23.604], [1.4, 5.146, 21.84], [6.745, 10.468, 18.084], [2.922, 10.419, 17.642], [8.402, 10.401, 21.838], [1.402, 2.42, 21.65], [8.403, 7.672, 21.644], [8.399, 3.68, 23.224], [10.15, 10.085, 23.656], [8.192, 2.553, 19.588], [6.647, 4.831, 23.651], [4.896, 2.418, 21.644], [6.651, 2.391, 23.595], [8.359, 7.792, 19.466], [1.518, 7.946, 19.548], [4.899, 7.669, 21.646], [8.467, 6.619, 17.76], [4.898, 3.681, 23.225], [8.399, 5.15, 21.836], [8.405, 2.422, 21.642], [10.149, 6.266, 22.129], [1.402, 7.668, 21.646], [6.65, 1.015, 22.129], [10.166, 1.496, 19.959], [3.15, 4.834, 23.657], [0.063, 4.473, 16.424], [6.649, 6.267, 22.129], [3.15, 1.016, 22.135], [10.173, 6.584, 19.904], [8.567, 9.218, 17.835], [6.482, 8.836, 19.215], [3.086, 6.57, 20.069], [1.172, 9.403, 18.053], [1.402, 10.395, 21.838], [8.401, 8.933, 23.226], [6.72, 1.075, 19.961], [3.149, 7.642, 23.601], [10.15, 2.392, 23.601], [4.897, 5.148, 21.835], [4.787, 10.884, 18.269], [6.65, 10.083, 23.655], [6.428, 3.613, 19.634], [1.099, 4.284, 19.147], [6.128, 2.343, 17.422], [5.715, 2.149, 14.815], [5.815, 7.362, 15.595], [0.33, 9.822, 12.452], [8.432, 1.287, 17.943], [6.837, 4.981, 17.977], [1.108, 1.396, 17.794], [1.805, 6.822, 12.85], [7.98, 8.141, 15.877], [1.055, 2.418, 15.654], [-0.126, 7.75, 13.441], [9.012, 6.468, 14.845], [2.102, 4.716, 13.332], [7.934, 3.89, 15.815], [9.624, 10.931, 13.719], [9.081, 9.371, 14.421], [4.921, 8.969, 14.323], [0.919, 7.768, 15.358], [1.094, 0.938, 14.044], [9.328, 1.511, 15.207], [5.012, 6.556, 17.871], [9.382, 4.712, 15.009], [3.529, 3.019, 18.195]]}, "run_times": ["melt and quench of 2 cells with the learned potential PET-MAD, 64 runs (165 atoms): 2,120 to 9,281 s each on 4 vCPUs (AMD EPYC, Intel Xeon).", "r²SCAN relaxation, 128 runs (165 atoms): 113 to 1,138 s each on 16 vCPUs (AMD EPYC, Intel Xeon).", "HSE06 single point, 4 runs (165 atoms): 720 to 931 s each on 16 vCPUs (Intel Xeon)."]}